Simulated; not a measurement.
{"formula": "BiNpBr6", "space_group": "C2/m", "property": "relaxed structure and formation energy", "method": {"name": "r²SCAN+rVV10", "program": "dft", "known_error": "On compounds of Pa to Cm in our tests, with or without rVV10, it missed over 50 measured formation enthalpies by 0.07 to 0.08 eV per atom and 147 volumes by 2.2% on average."}, "notes": ["A learned potential took the relaxation's first steps, and DFT finished it. No distortion of lower symmetry was looked for, except any that an order of spins or orbitals brings, so the crystal may be unstable against one.", "The values with spin–orbit coupling rest on a further run, with no atom moved and the spins started along c. All the others leave it out. With Pa to Cm we haven't tested the coupling's effect on the formation energy against measurement, and it can differ much between functionals and between programs.", "The hull is built from a list of measured and predicted phases of these elements, in the same method. Most of those were relaxed by a learned potential and then loosely by DFT, which in a few left the potential's cell as it was.", "In our tests the cohesive energies of Th to Cm missed by up to 1 eV per atom.", "Without spin–orbit coupling, which lowers free atoms of Tl, Pb, Bi and Po, the cohesive energy is too high.", "A label such as Br1 counts that element's sites, in the structure's order.", "Our list of phases has no other structure of this formula, so none was compared.", "A partly filled 5f shell has several states in r²SCAN, and a calculation can end in one that is up to 0.1 eV per atom above the lowest, with another gap and another ranking of the magnetic orders.", "The moments on neptunium are the spins alone, without the orbital moment, which opposes the spin and is usually as large or larger. The real moments on neptunium, and their order, may be quite different, or they may vanish.", "Neptunium has no stable isotope, so this crystal is radioactive.", "Its two gaps alone don't show whether spin–orbit coupling has inverted the bands.", "With spin–orbit coupling a gap in r²SCAN+rVV10 is usually too narrow, unless the bands are inverted, so it needn't be nearer the real one than the gap without.", "r²SCAN+rVV10 can choose the wrong magnetic order, or give one to a crystal that really has none."], "caution": "Some of these results are doubtful; see the notes after them.", "structure": {"cell": {"a": 7.085, "b": 11.753, "c": 7.084, "beta": 107.7}, "sites": [["Bi", "2a", 0, 0, 0], ["Np", "2d", 0, 0.5, 0.5], ["Br", "4i", 0.2509, 0, 0.7514], ["Br", "8j", 0.2469, 0.1694, 0.249]], "relaxed_in": "r²SCAN+rVV10", "before_relaxation": {"source": "a calculated one from the Alexandria database", "space_group": "C2/m", "cell": {"a": 7.19, "b": 13.017, "c": 7.186, "beta": 106.84}, "sites": [["Bi", "2a", 0, 0, 0], ["Np", "2d", 0, 0.5, 0.5], ["Br", "4i", 0.256, 0, 0.7505], ["Br", "8j", 0.2472, 0.1501, 0.2512]]}}, "values": {"formation_energy_eV_per_atom": -1.306, "energy_above_hull_meV_per_atom": 77, "cohesive_energy_eV_per_atom": 3.35, "band_gap_eV": 1.6, "gap_is_direct": false, "least_direct_gap_eV": 1.63, "density_g_per_cm3": 5.47, "volume_Å3_per_atom": 35.12, "magnetic_order": "ferromagnetic", "kind_of_order_is_decided_in_this_method": false, "net_moment_μB_per_formula_unit": 4.0, "formation_energy_with_spin_orbit_eV_per_atom": -1.227, "band_gap_with_spin_orbit_eV": 0.66, "dimensions_of_bonding": 2, "is_polar": false, "nearest_neighbours_Å": {"Bi–Br": 2.86, "Np–Br": 2.86}, "neighbours": {"Bi": "6 Br (2 at 2.86 and 4 at 2.87 Å) [BiBr₆ octahedron]", "Np": "6 Br (2 at 2.86 and 4 at 2.90 Å) [NpBr₆ octahedron, angles 87 to 93°]", "Br1": "1 Bi at 2.86 Å and 1 Np at 2.86 Å", "Br2": "1 Bi at 2.87 Å and 1 Np at 2.90 Å"}, "lowest_mixture_of_other_formulas": [{"formula": "BiBr3", "space_group": "C2/m", "share_of_atoms": 0.5, "formation_energy_eV_per_atom": -0.814, "structure_is_from": "the Materials Project"}, {"formula": "NpBr3", "space_group": "P6_3/m", "share_of_atoms": 0.5, "formation_energy_eV_per_atom": -1.952, "structure_is_from": "the Materials Project"}], "energy_above_that_mixture_meV_per_atom": 77}, "notes_on_the_results": {"notes": ["Another state ties with parallel spins, which are shown by convention.", "Through its 6 Br, Bi shares edges with 2 Np, and corners with 2 Np. Through its 6 Br, Np shares edges with 2 Bi, and corners with 2 Bi.", "The strongest bonds, judged by their lengths, form layers, and the shortest contact between those is Br–Br at 3.89 Å.", "The formation energy is relative to rhombohedral Bi, α-Np and solid Br₂.", "The magnetic order is undecided, since the lowest states are too close to rank with confidence.", "The magnetic order is in doubt, since the runs that ranked the orders may have filled the orbitals differently.", "The band gap is indirect, from the zone-boundary point k = (0, 1, 0.5) to a point near k = (0.27, 1, −0.16). Both edges of the gap belong to the majority spin. The least direct gap within one spin lies at a point near k = (0.23, 1, −0.2). r²SCAN puts the filled 5f levels of neptunium too high and the empty ones too low, so the real gap may be much wider than r²SCAN's, as it was by 1.5 to 2 eV in our tests of three dioxides. Here k is in the reciprocal axes of the conventional cell."]}, "run_times": {"relaxation_and_ground_state": ["The learned potential PET-OMat, first guess at the structure, which DFT may not use (8 atoms): 6 s on 4 vCPUs (AMD EPYC).", "r²SCAN+rVV10 single point, 10 runs (spin-polarised): from 33 s (8 atoms, 36 k-points, light settings) to 1.9 min (8 atoms, 36 k-points) on 4 vCPUs (Intel Xeon), summing to 11 min.", "r²SCAN+rVV10 single point, 6 runs (16 atoms, spin-polarised): from 23 s (32 k-points, light settings) to 2.9 min (90 k-points) on 16 vCPUs (Intel Xeon), summing to 6.4 min.", "r²SCAN+rVV10 relaxation, 6 runs (spin-polarised): from 90 s (8 atoms, 32 k-points, 7 steps) to 7.6 min (16 atoms, 18 k-points, 9 steps) on 16 vCPUs (Intel Xeon), summing to 20 min.", "r²SCAN+rVV10 relaxation (16 atoms, 90 k-points, spin-polarised, 4 steps): 4.9 min on 32 vCPUs (Intel Xeon).", "r²SCAN+rVV10 single point with band energies, 3 runs (8 atoms, 160 k-points, spin-polarised): from 54 s (bands at 17 k-points) to 74 s (bands at 24 k-points) on 16 vCPUs (Intel Xeon), summing to 3.2 min.", "r²SCAN+rVV10 single point with band energies (8 atoms, 3×3×3 k-mesh, bands at 16 k-points, spin-polarised): 87 s on 4 vCPUs (Intel Xeon).", "r²SCAN+rVV10+SOC single point with band energies, 2 runs (8 atoms, 3×3×3 k-mesh): 93 s (bands at 16 k-points) and 9.2 min (with a search for the band edges over many further k-points) on 16 vCPUs (Intel Xeon).", "Together these used 14 vCPU-hours."]}}